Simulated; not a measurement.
{"formula": "Au2(SeO3)2(SeO4)", "space_group": "Cmc2_1", "property": "spin–orbit splittings at the band edges", "method": {"name": "r²SCAN with spin–orbit coupling", "program": "dft", "known_error": "In our tests on 11 semiconductors with no atom heavier than tellurium, r²SCAN's split-off energies were typically 5% under the measured ones (in Carrier and Wei, arXiv:cond-mat/0403409), while its gaps are usually too narrow, and its spin splittings have had only one test against measurement (Sakano et al., arXiv:1205.3005)."}, "notes": ["The bands, and so the gap, were made self-consistent with spin–orbit coupling, with no atom moved.", "Coordinates of k are in the reciprocal axes of the conventional cell.", "The remaining notes are on the crystal's structure and ground state.", "In our tests on compounds of Rh, Ir, Pd, Pt or Au with oxygen or a halogen, the gap in r²SCAN+rVV10 was typically 30 to 50% narrower than HSE06's, which may itself be too wide."], "caution": "Some of these results are doubtful; see the notes after them.", "values": {"r²SCAN_gap_without_the_coupling_eV": 1.4, "r²SCAN_gap_with_the_coupling_eV": 1.48, "valence_top_at": "near k = (0.96, 0.04, 0)", "conduction_bottom_at": "near k = (0.01, 0.01, 0)", "valence_spin_splitting_meV": 9, "valence_spin_splitting_coefficient_α_eV_Å": 0.11, "conduction_spin_splitting_meV": 5, "conduction_spin_splitting_coefficient_α_eV_Å": 0.26}, "structure": {"cell": {"a": 16.738, "b": 6.293, "c": 8.269}, "sites": [["Au", "8b", 0.1597, 0.0324, 0], ["Se", "4a", 0, 0.1351, 0.6558], ["Se", "8b", 0.1605, 0.4587, 0.3785], ["O", "4a", 0, 0.2349, 0.476], ["O", "4a", 0, 0.2897, 0.8111], ["O", "8b", 0.0793, 0.0362, 0.1783], ["O", "8b", 0.1533, 0.3461, 0.0219], ["O", "8b", 0.1698, 0.2776, 0.535], ["O", "8b", 0.2402, 0.0287, 0.8212]], "relaxed_in": "r²SCAN+rVV10", "starting_structure": "a measured one from the Crystallography Open Database"}, "ground_state": {"method": "r²SCAN+rVV10", "program": "dft", "energy_above_hull_meV_per_atom": 8, "magnetic_order": "none"}, "notes_on_the_results": {"notes": ["r²SCAN's gap with the coupling, 1.48 eV, is well under HSE06's with spin–orbit coupling, 2.78, which can make the spin splittings many times too large.", "Without the coupling, neither edge is a threefold level that lies clear of the other bands, so no split-off energy is given.", "Spins at the valence edge: the band's two branches lie 8.9 meV apart. The edge lies 0.044 Å⁻¹ from the zone-boundary point k = (1, 0, 0), where time reversal makes them meet, and under 1 meV higher than the band there. Near that point they part by 2αk, with a linear coefficient α of 0.11 eV Å along [0 1 0] and next to nothing across it. The spins keep mostly to one axis, along [1 0 0]. Their component along it makes up 96% of their squared length, with each direction of k weighted by its splitting squared. Rashba's pattern makes up 70% of the spins' squared length, with the same weights.", "Spins at the conduction edge: the band's two branches lie 5.5 meV apart. The edge lies 0.011 Å⁻¹ from Γ, where time reversal makes them meet, and under 1 meV lower than the band there. Near Γ they part by 2αk, with a linear coefficient α of 0.26 eV Å along [0 1 0] and next to nothing across it. The spins keep mostly to one axis, along [1 0 0]. Their component along it makes up 100% of their squared length, with each direction of k weighted by its splitting squared. Rashba's pattern makes up 48% of the spins' squared length, with the same weights."]}, "run_times": {"this_property": ["r²SCAN single point (30 atoms, 24 k-points): 29 s on 4 vCPUs (AMD EPYC).", "r²SCAN single point (30 atoms, 96 k-points): 18 s on 16 vCPUs (AMD EPYC).", "r²SCAN single point with band energies (30 atoms, 24 k-points, bands at 49 k-points): 26 s on 16 vCPUs (AMD EPYC).", "r²SCAN single point with band energies (30 atoms, 24 k-points, bands at 8 k-points): 30 s on 4 vCPUs (AMD EPYC).", "r²SCAN+SOC single point with band energies (30 atoms, 24 k-points, with a search for the band edges over many further k-points): 2.3 min on 16 vCPUs (AMD EPYC).", "Together these used 52 vCPU-minutes."]}}